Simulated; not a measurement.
{"material": "amorphous Zn₅₀Ga₂₃Sn₁₅W₁₂ oxide", "family": "amorphous oxide semiconductors", "design": {"base": "Zn", "second": "Ga", "second_percent": 23, "third": "Sn", "third_percent": 15, "fourth": "W", "fourth_percent": 12}, "nominal_atomic_percent": {"Ga": 9.18, "O": 60.08, "Sn": 5.99, "W": 4.79, "Zn": 19.96}, "method": "One cell of this glass, which learned potentials quenched from the melt and DFT then relaxed. One cell's values scatter about the glass's. Springs kept the hot anions from pairing. So fast a quench leaves more disorder than a real glass has, and the composition may really crystallise or unmix. VASP then calculated the cells in r²SCAN+rVV10 at one k-point, without spin. A cell counts as relaxed if no force is over 0.15 eV/Å. A learned potential proposes how the ions follow a strain or a field, and directions in which it slides are pinned. That can leave one cell's modulus a fifth too high. The moduli are Voigt's averages, an upper bound. Neighbours are counted within 1.32 times the cation's usual distance to its three nearest anions, and their means are over the cations. The mean bond length averages each kind of bond's median. The formation energy is from the elements' crystals and molecules, whose runs had their own cutoff and k-meshes, with no correction. The electrons' responses are plain r²SCAN's. ε∞ is from our DFT code, by perturbation theory on a 3×3×3 mesh, with the cells as VASP had relaxed them. The ions' part of κ is VASP's, with Born charges from a finite field at one k-point. The spectrum is VASP's, of independent electrons on a 3×3×3 mesh, with the empty bands raised by HSE06's shift. Tauc's line is fitted where α is 30,000 to 200,000 per cm, and no gap is given where it ends well below the cells' lowest transitions. The index is at 633 nm, from our DFT code's ε∞, with that spectrum's dispersion.", "check_against_measurements": {"summary": "Against measurements on dense films and bulk glasses of oxides and oxynitrides, this method's mean error, and its root-mean-square error in a change, were: density 1% low and 5% (45 cases); Young's modulus 18% low and 21% (29 cases); index 1% high and 3% (34 cases); dielectric constant κ 3% low and 37% (76 cases); Tauc gap 13% low and 23% (31 cases, and 1 with no value). Over amorphous materials of all sorts, they were 1% high and 2% for 50 bond lengths, and 1% high and 13% for 53 coordination numbers. No formation energy or thermal conductivity was compared. Those cases had ε∞ from VASP's finite field at one k-point, so the index and κ with our DFT code's ε∞ haven't been compared with measurements.", "properties": {"density": {"bar": "met", "least_change_taken_as_resolved": "12%"}, "Young's modulus": {"bar": "missed, with an error in a change of 21% (23% among films), against a bar of 11% and 64% for predicting no change", "least_change_taken_as_resolved": "26%"}, "refractive index": {"bar": "missed, with an error in a change of 4.1% among films, against a bar of 3.5% and 19% for predicting no change", "least_change_taken_as_resolved": "7%"}, "dielectric constant κ": {"bar": "missed, with an error in a change of 37% (45% among films), against a bar of 15% and 90% for predicting no change", "least_change_taken_as_resolved": "57%"}, "mean bond length": {"bar": "missed, with an error in a change of 2.7% among films, against a bar of 2% and 22% for predicting no change", "least_change_taken_as_resolved": "4%"}, "mean coordination number": {"bar": "missed, with an error in a change of 13% (15% among films), against a bar of 10% and 69% for predicting no change", "least_change_taken_as_resolved": "17%"}}}, "atoms_in_the_cell": {"Ga": 8, "O": 59, "Sn": 6, "W": 5, "Zn": 20}, "density_g_per_cm3": 6.17, "youngs_modulus_gpa": 98.747, "mean_coordination": 4.795, "mean_bond_length_angstrom": 1.971, "formation_energy_ev_per_atom": -1.853, "static_dielectric_constant": 14.447, "refractive_index": 2.053, "tauc_gap_ev": 3.363, "bulk_modulus_gpa": 96.499, "shear_modulus_gpa": 37.138, "electronic_dielectric_constant": 4.041, "hse06_gap_between_levels_at_gamma_ev": 2.986, "failures": [], "structure_from_the_learned_potential": {"cubic_cell_side_angstrom": 10.645, "positions_angstrom": {"Ga": [[3.183, 3.646, 9.206], [5.98, 3.376, 1.957], [5.937, 4.521, 4.438], [9.93, 6.547, 7.669], [0.241, 3.632, 8.926], [7.196, 5.344, 6.976], [5.807, 10.47, 7.329], [9.548, 7.896, 0.345]], "O": [[4.752, 8.891, 6.781], [9.624, 0.849, 0.053], [6.48, 6.186, 10.631], [2.323, 8.283, 8.928], [6.176, 6.728, 7.733], [7.002, 1.178, 8.427], [1.532, 5.775, 5.392], [8.73, 6.754, 9.13], [0.644, 5.413, 8.364], [8.613, 1.918, 5.721], [0.125, 3.716, 4.347], [8.879, 5.852, 6.348], [6.773, 10.272, 5.595], [4.197, 4.022, 4.834], [2.678, 8.827, 0.977], [10.093, 8.942, 1.819], [2.396, 3.056, 2.699], [2.79, 3.207, 7.394], [4.562, 2.621, 1.034], [10.025, 9.029, 9.574], [4.723, 1.17, 6.376], [4.883, 8.375, 9.959], [7.16, 9.331, 8.225], [1.619, 2.803, 9.843], [3.59, 6.246, 7.241], [6.922, 0.571, 0.339], [1.595, 0.094, 6.71], [0.764, 6.871, 0.423], [9.134, 6.157, 1.1], [8.059, 7.946, 4.425], [9.859, 0.25, 7.915], [5.143, 4.986, 2.451], [4.465, 0.091, 8.74], [0.981, 1.351, 4.552], [3.846, 0.176, 3.639], [9.755, 10.118, 5.127], [0.202, 7.987, 6.913], [6.304, 2.439, 3.519], [1.958, 0.008, 9.413], [10.411, 6.569, 3.443], [4.096, 0.207, 0.512], [7.788, 10.374, 2.942], [2.173, 5.784, 2.44], [5.454, 8.385, 2.312], [1.281, 0.821, 1.889], [0.204, 4.077, 1.758], [3.149, 5.12, 10.269], [7.685, 4.283, 8.427], [1.897, 8.878, 3.965], [3.913, 7.251, 4.675], [9.611, 3.701, 10.164], [6.463, 3.759, 6.203], [9.544, 1.958, 2.65], [7.295, 3.508, 0.729], [6.121, 6.175, 5.413], [7.687, 4.645, 3.718], [7.789, 8.77, 0.155], [0.089, 2.982, 7.206], [4.848, 2.958, 8.905]], "Sn": [[0.746, 9.468, 8.18], [8.397, 10.482, 9.403], [8.115, 5.036, 10.253], [6.768, 7.708, 9.344], [5.43, 1.478, 10.042], [10.403, 1.238, 6.251]], "W": [[0.691, 2.591, 3.156], [3.416, 9.406, 10.109], [8.113, 9.678, 4.575], [4.745, 7.154, 6.319], [0.399, 5.856, 1.924]], "Zn": [[4.615, 3.24, 6.643], [6.503, 9.679, 1.447], [2.002, 6.434, 9.475], [8.748, 6.062, 4.413], [7.647, 2.625, 7.32], [3.073, 1.139, 7.612], [5.735, 6.648, 1.704], [1.065, 7.559, 5.114], [1.236, 9.4, 2.22], [1.388, 4.338, 6.518], [5.194, 1.26, 4.519], [8.243, 2.834, 4.089], [2.326, 10.551, 4.866], [3.338, 1.25, 2.037], [3.898, 8.756, 3.351], [8.865, 2.457, 0.809], [9.489, 0.071, 1.893], [3.004, 5.383, 4.281], [3.39, 4.455, 1.443], [0.967, 1.161, 10.625]]}}, "structure_relaxed_by_dft": {"cubic_cell_side_angstrom": 10.612, "positions_angstrom": {"Ga": [[3.2, 3.666, 9.167], [5.965, 3.371, 1.946], [5.901, 4.512, 4.407], [9.905, 6.524, 7.63], [0.261, 3.62, 8.896], [7.168, 5.322, 6.931], [5.782, 10.434, 7.315], [9.523, 7.865, 0.34]], "O": [[4.715, 8.851, 6.782], [9.597, 0.849, 0.045], [6.458, 6.151, 10.607], [2.337, 8.28, 8.889], [6.122, 6.68, 7.726], [6.981, 1.169, 8.397], [1.507, 5.761, 5.364], [8.698, 6.728, 9.098], [0.653, 5.394, 8.32], [8.581, 1.877, 5.686], [0.114, 3.702, 4.371], [8.85, 5.837, 6.303], [6.736, 10.24, 5.577], [4.166, 3.998, 4.825], [2.674, 8.787, 1.009], [10.065, 8.911, 1.82], [2.401, 3.075, 2.706], [2.774, 3.196, 7.373], [4.529, 2.638, 1.016], [9.99, 9.002, 9.537], [4.696, 1.157, 6.367], [4.878, 8.348, 9.948], [7.14, 9.284, 8.187], [1.646, 2.818, 9.841], [3.531, 6.205, 7.262], [6.899, 0.559, 0.328], [1.602, 0.09, 6.701], [0.751, 6.844, 0.379], [9.101, 6.115, 1.104], [8.013, 7.91, 4.405], [9.823, 0.249, 7.883], [5.126, 4.978, 2.458], [4.447, 0.095, 8.736], [0.991, 1.351, 4.544], [3.853, 0.174, 3.629], [9.738, 10.063, 5.103], [0.207, 7.971, 6.889], [6.283, 2.413, 3.495], [1.944, 0.012, 9.413], [10.388, 6.575, 3.425], [4.079, 0.219, 0.531], [7.757, 10.346, 2.924], [2.17, 5.785, 2.405], [5.442, 8.361, 2.335], [1.273, 0.851, 1.909], [0.205, 4.056, 1.774], [3.179, 5.141, 10.227], [7.676, 4.26, 8.385], [1.9, 8.87, 3.96], [3.869, 7.209, 4.679], [9.597, 3.7, 10.138], [6.453, 3.726, 6.158], [9.509, 1.958, 2.648], [7.256, 3.468, 0.685], [6.078, 6.151, 5.402], [7.66, 4.629, 3.671], [7.762, 8.733, 0.158], [0.081, 2.956, 7.183], [4.868, 2.973, 8.862]], "Sn": [[0.748, 9.445, 8.158], [8.369, 10.448, 9.365], [8.089, 5.011, 10.21], [6.738, 7.675, 9.319], [5.416, 1.488, 10.014], [10.375, 1.223, 6.218]], "W": [[0.691, 2.593, 3.149], [3.405, 9.379, 10.103], [8.085, 9.645, 4.557], [4.692, 7.112, 6.326], [0.39, 5.849, 1.9]], "Zn": [[4.602, 3.221, 6.618], [6.472, 9.647, 1.444], [2.032, 6.424, 9.392], [8.737, 6.036, 4.367], [7.643, 2.605, 7.286], [3.047, 1.147, 7.613], [5.736, 6.637, 1.713], [1.057, 7.547, 5.088], [1.231, 9.402, 2.226], [1.363, 4.312, 6.466], [5.222, 1.22, 4.522], [8.207, 2.82, 4.08], [2.35, 10.539, 4.868], [3.351, 1.273, 2.055], [3.867, 8.719, 3.337], [8.857, 2.461, 0.816], [9.456, 0.077, 1.885], [2.97, 5.353, 4.245], [3.375, 4.45, 1.427], [0.965, 1.179, 10.609]]}}, "run_times": ["r²SCAN response to a field in our DFT code, 4 runs (96 to 103 atoms): 29 to 32 s each on one H100."]}